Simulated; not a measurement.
{"formula": "WRhPt", "space_group": "Imm2", "property": "relaxed structure and formation energy", "method": {"name": "r²SCAN", "program": "our DFT code", "known_error": "On alloys and other crystals with few anions or none in our tests, it missed measured formation enthalpies by 0.05 eV per atom and volumes by 1.5% on average. Its competing phases and elements may have used any of our builds. Put on one zero, their energies agreed within 0.13 meV per atom in nine of ten, but about one magnetic run in fifty ended in another state."}, "notes": ["A learned potential took the relaxation's first steps, and DFT finished it. No distortion of lower symmetry was looked for, except any that an order of spins or orbitals brings, so the crystal may be unstable against one.", "The values with spin–orbit coupling rest on a further run, with no atom moved. All the others leave it out. In our tests on six compounds, our DFT code and VASP differed by 0.01 eV per atom on average in the coupling's effect on the formation energy.", "The hull is built from a list of measured and predicted phases of these elements, in the same method. Most of those were relaxed by a learned potential and then loosely by DFT, which in a few left the potential's cell as it was.", "In our tests the cohesive energies of 22 transition metals missed by 0.4 eV per atom on average, and a compound carries its elements' errors in proportion.", "The states at the Fermi level are averaged over about 0.1 eV.", "The formation energy is relative to bcc W, fcc Rh and fcc Pt.", "Our list of phases has no other structure of this formula, so none was compared."], "values": {"formation_energy_eV_per_atom": -0.31, "energy_above_hull_meV_per_atom": 0, "cohesive_energy_eV_per_atom": 6.67, "band_gap_eV": 0.0, "states_at_fermi_level_per_eV_per_atom": 0.53, "unenhanced_sommerfeld_coefficient_mJ_per_K2_per_mol_of_atoms": 1.25, "density_g_per_cm3": 18.1, "volume_Å3_per_atom": 14.73, "magnetic_order": "none", "formation_energy_with_spin_orbit_eV_per_atom": -0.293, "band_gap_with_spin_orbit_eV": 0.0, "states_at_fermi_level_with_spin_orbit_per_eV_per_atom": 0.55, "dimensions_of_bonding": 3, "is_polar": true, "nearest_neighbours_Å": {"Rh–Pt": 2.72, "W–Rh": 2.72}, "neighbours": {"W": "5 Rh (4 at 2.72 and 1 at 2.84 Å), 2 W at 2.74 Å and 5 Pt at 2.76 Å [cuboctahedron]", "Rh": "5 W (4 at 2.72 and 1 at 2.84 Å), 5 Pt (1 at 2.72 and 4 at 2.78 Å) and 2 Rh at 2.74 Å [cuboctahedron]", "Pt": "5 Rh (1 at 2.72 and 4 at 2.78 Å), 2 Pt at 2.74 Å and 5 W at 2.76 Å [cuboctahedron]"}, "lowest_mixture_of_other_formulas": [{"formula": "WPt2", "space_group": "Immm", "share_of_atoms": 0.5, "formation_energy_eV_per_atom": -0.348, "structure_is_from": "the Materials Project"}, {"formula": "WRh2", "space_group": "Pnma", "share_of_atoms": 0.5, "formation_energy_eV_per_atom": -0.264, "structure_is_from": "Alexandria"}], "energy_above_that_mixture_meV_per_atom": -4}, "structure": {"cell": {"a": 2.744, "b": 3.874, "c": 8.316}, "sites": [["W", "2a", 0, 0, 0], ["Rh", "2a", 0, 0, 0.3414], ["Pt", "2a", 0, 0, 0.6686]], "relaxed_in": "r²SCAN", "before_relaxation": {"source": "a calculated one from the Alexandria database", "space_group": "Imm2", "cell": {"a": 2.765, "b": 3.912, "c": 8.373}, "sites": [["W", "2a", 0, 0, 0], ["Rh", "2a", 0, 0, 0.341], ["Pt", "2a", 0, 0, 0.6684]]}}, "notes_on_the_results": {"notes": ["No lower state came from starting with parallel or opposed spins."]}, "run_times": {"relaxation_and_ground_state": ["The learned potential PET-MAD, first guess at the structure, which DFT may not use (3 atoms): 15 s on 4 vCPUs (AMD EPYC).", "Our DFT code, r²SCAN single point, 11 runs: from 6 s (3 atoms, 192 k-points, spin-polarised) to 28 s (6 atoms, 480 k-points, spin-polarised, light settings) on 4 vCPUs (AMD EPYC), summing to 2.9 min.", "Our DFT code, r²SCAN relaxation (3 atoms, 960 k-points, 6 steps): 15 s on 4 vCPUs (AMD EPYC).", "Our DFT code, r²SCAN relaxation (3 atoms, 4,608 k-points, 5 steps): 15 s on 16 vCPUs (AMD EPYC).", "Our DFT code, r²SCAN single point with band energies (3 atoms, 960 k-points, bands at 711 k-points): 19 s on 4 vCPUs (AMD EPYC).", "Our DFT code, r²SCAN single point with density of states (3 atoms, 3,087 k-points): 25 s on 4 vCPUs (AMD EPYC).", "Our DFT code, r²SCAN+SOC single point with density of states (3 atoms, 3,087 k-points): 27 s on 16 vCPUs (AMD EPYC).", "Together these used 28 vCPU-minutes."]}}